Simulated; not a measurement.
{"formula": "ScS", "space_group": "Fm-3m", "property": "thermal expansion", "method": {"name": "the quasi-harmonic approximation to first order (Grüneisen's relation), by finite displacements in r²SCAN", "program": "The DFT code for the forces and stresses, with our own scripts for the phonons and their sums", "known_error": "In our test of r²SCAN on 24 metals, mostly elements, the mean coefficient near 300 K was typically 10% from the measured one, and nine in ten were within 27%."}, "notes": ["The phonons are frozen waves at 12 special wavevectors, in supercells of up to 12 atoms, with the crystal pulled and pushed by up to 0.8%.", "The modes and the stiffness are kept as at 0 K, so above 300 K a real crystal's coefficient usually rises further than these do.", "The full quasi-harmonic approximation, which lets the crystal soften as it swells, is no surer than the first order. Here the full approximation takes each frequency as a straight line in the strain. In our test on seven cubic crystals, a fifth to a third of its rise over the first-order value came from that simplification.", "The listed modes are at the volume of 0 K, and their Grüneisen parameters are for pressure from all sides. A single mode's is less sure than a group's, above all at a low frequency.", "Left out are defects, melting and other changes of phase, and any anharmonicity beyond the modes' shift with strain.", "A mean coefficient is over the directions, and at one temperature unless a range is named. The bulk moduli are Reuss's bound. Those at 0 and 300 K are the static lattice's at those temperatures' volumes, so they have only the softening that comes from swelling. The modes are grouped by frequency, and their Grüneisen parameters are weighted by heat capacity. Those, the thermal pressures and any compliances are at the volume of 0 K with zero-point motion, and the mean coefficient is the thermal pressure over three times the modulus there.", "Wavevectors q are in the reciprocal axes of the conventional cell.", "The remaining notes are on the crystal's structure and ground state.", "A real form can lie above another if it is made at high pressure or temperature. DFT can also misrank two forms, as r²SCAN puts rutile above anatase, and hcp Co above bcc."], "caution": "The crystal's structure or ground state is in some doubt; see the notes after the results.", "structure": {"cell": {"a": 5.209}, "sites": [["Sc", "4a", 0, 0, 0], ["S", "4b", 0.5, 0.5, 0.5]], "relaxed_in": "r²SCAN", "starting_structure": "a calculated one from the Materials Project"}, "values": {"mean_linear_expansion_at_300_K_1e-6_per_K": 13.1, "mean_linear_expansion_by_temperature_1e-6_per_K": {"100 K": 7.1, "200 K": 11.6, "300 K": 13.1, "400 K": 13.7, "500 K": 14.1, "700 K": 14.4, "1000 K": 14.7, "1300 K": 15.0}, "mean_linear_expansion_from_300_to_1000_K_1e-6_per_K": 14.2, "fully_quasi_harmonic_expansion_at_300_K_1e-6_per_K": 14.1, "electrons_part_of_expansion_1e-6_per_K": 0.2, "mean_gruneisen_parameter_at_300_K": 1.9, "mean_frequency_by_third_of_the_modes_cm-1": {"lowest": 124, "middle": 225, "highest": 311}, "gruneisen_parameter_by_third_of_the_modes": {"lowest": 1.8, "middle": 2.0, "highest": 1.9}, "part_of_mean_expansion_by_third_of_the_modes_1e-6_per_K": {"lowest": 4.3, "middle": 4.6, "highest": 4.1}, "thermal_pressure_at_300_K_MPa_per_K": 4.1, "zero_point_swelling_percent_of_volume": 0.68, "volume_at_300_K_Å3_per_atom": 17.92, "density_at_300_K_g_per_cm3": 3.57, "static_bulk_modulus_GPa": 106, "bulk_modulus_at_0_K_GPa": 103, "bulk_modulus_at_300_K_GPa": 101, "heat_capacity_at_constant_pressure_at_300_K_J_per_K_mol_atoms": 23.4, "specific_heat_at_300_K_J_per_g_K": 0.608, "electrons_part_of_heat_capacity_J_per_K_mol_atoms": 0.4, "calculated_wavevectors": [{"at": "q = (1/6, 1/6, 1/6)", "percent_of_zone": 3.7, "modes_as_cm-1_and_gruneisen_parameter": [[85, 1.9], [85, 1.9], [114, 1.5], [306, 1.99], [306, 1.99], [308, 1.99]]}, {"at": "L", "percent_of_zone": 1.9, "modes_as_cm-1_and_gruneisen_parameter": [[70, 12.0], [178, 2.31], [178, 2.31], [274, 1.72], [274, 1.72], [316, 1.51]]}, {"at": "q = (1/3, 0, 0)", "percent_of_zone": 3.7, "modes_as_cm-1_and_gruneisen_parameter": [[69, 0.3], [69, 0.3], [151, 2.4], [295, 1.8], [313, 2.06], [313, 2.06]]}, {"at": "q = (1/2, 1/6, 1/6)", "percent_of_zone": 11.1, "modes_as_cm-1_and_gruneisen_parameter": [[119, 1.2], [128, 1.2], [169, 2.6], [290, 1.69], [307, 2.03], [309, 1.98]]}, {"at": "q = (2/3, 1/3, 1/3)", "percent_of_zone": 14.8, "modes_as_cm-1_and_gruneisen_parameter": [[114, 3.5], [160, 2.0], [161, 2.2], [290, 1.86], [291, 1.88], [316, 1.66]]}, {"at": "q = (1/2, 1/2, 1/6)", "percent_of_zone": 11.1, "modes_as_cm-1_and_gruneisen_parameter": [[131, 2.4], [147, 2.3], [171, 2.47], [276, 1.72], [299, 1.78], [312, 1.85]]}, {"at": "q = (1/3, 1/3, 0)", "percent_of_zone": 7.4, "modes_as_cm-1_and_gruneisen_parameter": [[94, 0.3], [142, 2.4], [169, 2.1], [291, 1.86], [301, 1.78], [312, 2.1]]}, {"at": "q = (5/6, 1/6, 1/6)", "percent_of_zone": 11.1, "modes_as_cm-1_and_gruneisen_parameter": [[130, 1.6], [133, 1.2], [139, 1.3], [305, 2.03], [309, 2.03], [320, 1.95]]}, {"at": "X", "percent_of_zone": 1.9, "modes_as_cm-1_and_gruneisen_parameter": [[119, 0.6], [119, 0.6], [129, 1.0], [311, 2.1], [311, 2.1], [326, 2.02]]}, {"at": "q = (2/3, 1/3, 0)", "percent_of_zone": 14.8, "modes_as_cm-1_and_gruneisen_parameter": [[126, 0.5], [130, 2.9], [159, 2.2], [292, 1.88], [309, 1.74], [314, 2.13]]}, {"at": "q = (5/6, 1/2, 1/6)", "percent_of_zone": 11.1, "modes_as_cm-1_and_gruneisen_parameter": [[122, 3.0], [142, 1.3], [147, 2.0], [285, 1.68], [310, 2.04], [315, 1.95]]}, {"at": "q = (1, 1/3, 0)", "percent_of_zone": 7.4, "modes_as_cm-1_and_gruneisen_parameter": [[131, 0.6], [136, 0.8], [139, 2.6], [295, 1.82], [315, 2.11], [321, 2.07]]}]}, "measured": ["Measured: density 3.66 g/cm³ (x-ray).", "Measured: volume 17.23 Å³/atom (diffraction)."], "ground_state": {"method": "r²SCAN", "program": "dft", "energy_above_hull_meV_per_atom": 16, "magnetic_order": "none"}, "notes_on_the_results": {"notes": ["As a check, a set that samples the zone more coarsely (5 special wavevectors, in supercells of up to 8 atoms) gives a mean coefficient of 12.8 × 10⁻⁶/K and a mean Grüneisen parameter of 1.86, both at 300 K. Both sets were chosen by the learned potentials PET-OMAD and PET-MAD, which give 10.8 and 11.1 × 10⁻⁶/K for the mean coefficient at 300 K, on structures that the potentials relaxed and DFT didn't.", "In the coarser set of wavevectors, the Grüneisen parameters of the groups of modes differ by up to 0.12, and their mean frequencies by up to 2%.", "No mode at these wavevectors has a negative Grüneisen parameter.", "In DFT the crystal has no imaginary mode at the wavevectors that were calculated for these numbers, near the volume that zero-point motion gives it. The electrons are smeared by 0.25 eV, which can hide an instability that comes from states near the Fermi level. The crystal is stable throughout the zone in the learned potentials PET-OMAD and PET-MAD, on structures that the potentials relaxed and DFT didn't. But in the learned potential PET-OMat, which relaxes the structure in place of DFT, the crystal has an imaginary mode of 25i cm⁻¹ at rest or under a slight strain. None of the distortions that DFT tried, which a separate search in learned potentials chose and which were frozen in with nothing relaxed, lowers its energy by as much as 0.3 meV per atom. If it has a very soft mode after all, so few wavevectors miss what that adds.", "A separate calculation of its harmonic spectrum, by frozen waves, found no imaginary mode at its own wavevectors.", "The remaining notes are on the crystal's structure and ground state.", "The crystal lies 16 meV per atom above another structure of this formula, one built by analogy with a form of ScTe, in space group P6_3/mmc."]}, "run_times": {"this_property": ["The learned potential PET-OMAD, relaxation, and quasi-harmonic phonons in supercells (2-atom unit cell): 29 s on 4 vCPUs (AMD EPYC).", "The learned potential PET-MAD, relaxation, and quasi-harmonic phonons in supercells (2-atom unit cell): 33 s on 4 vCPUs (AMD EPYC).", "The learned potential PET-OMat, relaxation, and quasi-harmonic phonons in supercells (2-atom unit cell): 28 s on 4 vCPUs (AMD EPYC).", "The learned potential PET-MAD, search for soft phonons and shears in small supercells, with nothing relaxed (2-atom unit cell, 11 irreducible q-points): 19 s on 4 vCPUs (AMD EPYC).", "The learned potential PET-OMat, search for soft phonons and shears in small supercells, with nothing relaxed (2-atom unit cell, 11 irreducible q-points): 15 s on 4 vCPUs (AMD EPYC).", "r²SCAN single point, 34 runs: from 6 s (2 atoms, 18×18×18 k-mesh) to 27 s (12 atoms, 120 k-points) on 4 vCPUs (AMD EPYC), summing to 8.4 min.", "r²SCAN single point, 30 runs (12 atoms): from 11 s (140 k-points) to 23 s (162 k-points, 539 eV cutoff) on 16 vCPUs, summing to 6.6 min.", "Together these used 2.5 vCPU-hours."]}}